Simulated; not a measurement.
{"step": "Mo(NH)(CO)* → Mo(CO)* + NH*", "face": "β-Mo₂N(001)", "about": "Part of a network of reactions for the thermal atomic layer deposition of Mo2N on itself. The slab was cut from the crystal at rev-vdW-DF2's lattice (a = 4.244, c = 7.987 Å), and is 10.3 Å thick, with its lowest 67% of atoms held and Mo and N outermost. In rev-vdW-DF2 it had the lowest surface energy of 12 endings with the film's own formula, of 8 low-index faces that aren't polar, each in its smallest cell. In rev-vdW-DF2's tests of this slab with Cl, CO and an adatom, a finer k-mesh than the energies' moved an energy of adsorption by up to 0.03 eV (1.3%), a wider cell (where the site was the same) by 0.01 eV (0.4%), and more held layers by 0.01 eV (0.6%), where the percentages are of those energies' mean size. In rev-vdW-DF2 3.5% of the bulk crystal's phonon modes are imaginary, down to 125i cm⁻¹, so it may distort, though this slab didn't. By that functional's static energies this ending would take up more N wherever the film is stable, so a lone fragment here binds to a face that would probably be partly covered. Vibrations are taken on a rigid slab, so by the reduced mass the stretch of a bond to one of its N, other than H's, can be a quarter or more too low. The film is taken to be this form of the crystal, though it may grow in another, or be amorphous.", "method": "Plane-wave PAW DFT in our DFT code. rev-vdW-DF2 made the structures and vibrations, from starts that learned potentials proposed, and r²SCAN+rVV10, optB88-vdW and RPBE are single points on those structures. optB88-vdW is close kin to rev-vdW-DF2, so their agreement shows little, and RPBE has no dispersion, so it binds large fragments too weakly. A star marks what is adsorbed. Each fragment is alone in its cell on a clean face, where a film that grows is crowded and rough. Energies are electronic, with no zero-point energy unless they say so. The slab is Mo72N36, with its lowest 72 atoms held, in a cell of 1.08 nm² by 25 Å, with a dipole correction. Its k-mesh is 2×2 shifted for structures and 3×3 shifted for energies, which are extrapolated from a Gaussian smearing of 0.2 eV. Each energy had a search for lower electronic states. rev-vdW-DF2's also tested for a magnet, and the other methods have spin only where it found one. Wavenumbers are with the slab held still, so by the reduced mass the stretch of a bond to one of its atoms is too low, by up to about half where that atom is much the lighter. Reactants and products are each at their lowest found, and apart, from runs that aren't among those timed here. Atoms count as bonded within 1.22 times the sum of their covalent radii plus 0.1 Å, and hollows of different stacking aren't told apart.", "search": "The learned potential PET-MAD began 18 scans and 40 guesses with the bonds half made, and refined the lowest, which it also tried at 24 other places. Another learned potential climbed from 32 copies of the lowest tops. DFT tried 3 of the lowest paths, and a lower one may exist. Moves between sites and conformers are taken to be faster than the step. One calculator jumped between all these structures, which is the likely cause of any warning on its trajectory's energy.", "known_errors": ["Against 15 barriers of small molecules on Ru, Rh, Ir and NiAl, derived from measurements (three are those of functionals that match molecular beams, one of them RPBE), the mean absolute error was 0.41 eV (46% of the mean size) in rev-vdW-DF2, 0.50 (55%) in r²SCAN+rVV10, 0.35 (39%) in optB88-vdW and 0.16 (18%) in RPBE. On average rev-vdW-DF2 put the 7 from the gas 0.56 eV (77%) too low, the 5 splittings on the surface 0.29 eV (31%) too low and the 3 recombinations 0.28 eV (22%) too high. In rev-vdW-DF2, 29 differences between them of over 0.2 eV (0.87 on average) were 58% off, and 86% had the right sign. So rev-vdW-DF2 missed our pass mark (0.2 eV and 25%, with differences under 50% off and 85% right in sign). RPBE met it. Trends between faces are barely tested. No measured case had a halogen, a precursor or a large ligand, or was on Mo or a silicide.", "In all 26 whole reactions that were checked against tabulated enthalpies (of metal halides, carbonyls and RuO₄), all four methods put the way from the gaseous precursor to the film too far uphill, by a mean 1.6 to 1.9 eV a molecule (47% to 57% of the mean size). Their spread doesn't show this error, and how it's shared among the steps is unknown.", "A random 162 steps were searched again on PET-MAD alone, about three times as hard and from another seed. In rev-vdW-DF2 its top was over 0.1 eV lower (about 14% of a typical barrier) in 24, and that much higher in 11. Only 10 of the lower ones were converged saddles that lead to the products, and those were at most 0.5 eV lower.", "As a test of the program alone, VASP made r²SCAN+rVV10 single points on the same structures for 1099 steps of smaller fragments without spin. Its barriers differed from our DFT code's by a mean 0.004 eV (0.6% of their mean size), and by at most 0.03."], "outcome": "The top is a saddle that was converged on DFT's forces, with a negative curvature along its mode. DFT relaxations from its two sides gave the structures before and after it. Those could stop at 0.05 eV/Å, so either may be a shelf and no true minimum.", "top_above_the_reactants_eV": {"rev-vdW-DF2": 0.92, "r²SCAN+rVV10": 1.05, "optB88-vdW": 0.91, "RPBE": 0.92, "range": "0.14 eV, 15% of their mean size (0.14 eV without RPBE)"}, "reaction_energy_eV": {"rev-vdW-DF2": 0.44, "r²SCAN+rVV10": 0.63, "optB88-vdW": 0.42, "RPBE": 0.44, "range": "0.21 eV, 44% of their mean size (0.21 eV without RPBE)", "signs": "agree"}, "rates": {"about": "By transition-state theory, at kT/h over the highest in free energy of the top and the two sides, with no tunnelling, diffusion or count of equivalent paths. Where two fragments meet, a constant is per site, and is to be multiplied by both coverages. The adsorbate's atoms vibrate harmonically on a rigid slab, with imaginary modes and those under 50 cm⁻¹ raised to that, which understates the entropy of what is loosely bound.", "°C": [200, 300, 400], "forward": {"rev-vdW-DF2_zero_point_change_to_the_top_eV": -0.06, "rev-vdW-DF2_prefactor_over_the_top_at_300_°C_per_s": "2.4e+13", "log10_rate_constant_per_s": {"rev-vdW-DF2": [4.2, 5.8, 7.0], "r²SCAN+rVV10": [2.7, 4.7, 6.0], "optB88-vdW": [4.2, 5.9, 7.1], "RPBE": [4.1, 5.8, 7.0], "range": [1.5, 1.2, 1.1], "range_without_RPBE": [1.5, 1.2, 1.1]}}, "backward": {"rev-vdW-DF2_zero_point_change_to_the_top_eV": -0.04, "rev-vdW-DF2_prefactor_over_the_top_at_300_°C_per_s": "1.1e+13", "log10_rate_constant_per_s": {"rev-vdW-DF2": [8.3, 9.2, 9.8], "r²SCAN+rVV10": [9.0, 9.7, 10.3], "optB88-vdW": [8.2, 9.1, 9.7], "RPBE": [8.3, 9.1, 9.8], "range": [0.8, 0.6, 0.6], "range_without_RPBE": [0.8, 0.6, 0.6]}}}, "in_rev-vdW-DF2": {"apart": {"Mo(NH)(CO)*": "Mo to 4 Mo and 1 N; C to 1 Mo; O to 1 Mo; N to 2 Mo", "Mo(CO)*": "Mo to 3 Mo and 1 N; C to 1 Mo; O to 1 Mo", "NH*": "N to 4 Mo"}, "along_the_path": {"before": {"eV_against_the_top_on_the_structures_mesh": -0.93, "parting_Mo1–N4_Å": 2.11, "bonded": "Mo to 4 Mo and 1 N; C to 1 Mo; O to 1 Mo; N to 2 Mo"}, "top": {"eV_against_the_top_on_the_structures_mesh": 0.0, "parting_Mo1–N4_Å": 3.12, "bonded": "Mo to 4 Mo and 1 N; C to 1 Mo; O to 1 Mo; N to 2 Mo"}, "after": {"eV_against_the_top_on_the_structures_mesh": -0.44, "parting_Mo1–N4_Å": 4.03, "bonded": "Mo to 3 Mo and 1 N; C to 1 Mo; O to 1 Mo; N to 4 Mo"}}, "at_the_top": {"bonds_to_the_slab_Å": {"Mo1–N(s)": [2.04], "Mo1–Mo(s)": [2.44, 2.69, 3.19, 3.38], "C2–Mo(s)": [2.42], "O3–Mo(s)": [2.2], "N4–Mo(s)": [2.06, 2.14]}, "own_bonds_Å": {"Mo1–C2": 1.92, "C2–O3": 1.24, "N4–H5": 1.02}, "bader_charge_e": -1.17, "bader_charges_e": {"Mo1": 0.62, "C2": 0.3, "O3": -1.18, "N4": -1.28, "H5": 0.36}, "work_function_eV": {"clean": 4.15, "with_it": 4.0}, "d_band_centre_of_the_bonded_atoms_when_clean_eV": -0.31, "largest_move_of_a_slab_atom_Å": 0.32, "wavenumbers_cm-1": "261i 79 98 117 202 250 314 326 375 457 498 523 687 1467 3377", "structure_Å": "Mo1 0.00 0.00 1.57; C2 -1.86 0.47 1.72; O3 -3.08 0.66 1.81; N4 3.05 -0.36 1.05; H5 3.44 -0.40 2.00; Mo(s) 2.25 -1.68 -0.32; Mo(s) -0.85 1.33 -0.30; N(s) 0.73 -0.26 -0.32; Mo(s) 2.35 1.22 -0.20; Mo(s) -0.89 -1.80 -0.21; Mo(s) -3.72 1.20 -0.23"}}, "run_times": ["a search for a fragment's poses with the learned potential PET-MAD (113 atoms): 1,863 s on 16 vCPUs (Intel Xeon).", "a search for a step's saddles with the learned potential PET-MAD (113 atoms): 770 s on 16 vCPUs (AMD EPYC).", "rev-vdW-DF2 search for a saddle and its ends in our DFT code, with the learned potential PET-MAD choosing the steps (113 atoms): 1,645 s on 16 vCPUs (AMD EPYC).", "rev-vdW-DF2 relaxation of a slab in our DFT code (108 atoms): 56 s on 16 vCPUs (AMD EPYC).", "rev-vdW-DF2 single point on a slab in our DFT code, with a search for lower electronic states, 3 runs (108 to 113 atoms): 35 to 1,125 s each on 16 vCPUs (AMD EPYC, Intel Xeon).", "r²SCAN+rVV10 single point on a slab in our DFT code, with a search for lower electronic states, 2 runs (108 to 113 atoms): 332 to 919 s each on 16 vCPUs (Intel Xeon).", "optB88-vdW single point on a slab in our DFT code, with a search for lower electronic states, 2 runs (108 to 113 atoms): 247 to 273 s each on 16 vCPUs (Intel Xeon).", "RPBE single point on a slab in our DFT code, with a search for lower electronic states, 2 runs (108 to 113 atoms): 53 to 180 s each on 16 vCPUs (AMD EPYC, Intel Xeon).", "searches for saddles and their ends with a learned potential, and not DFT (113 atoms): 27 s on one shared H100.", "rev-vdW-DF2 force constants of an adsorbate by finite differences in our DFT code (113 atoms): 818 s on 16 vCPUs (AMD EPYC)."]}